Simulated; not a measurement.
{"formula": "NbSn", "space_group": "P2_13", "property": "relaxed structure and formation energy", "method": {"name": "r²SCAN", "program": "dft", "known_error": "On alloys and other crystals with few anions or none in our tests, it missed measured formation enthalpies by 0.05 eV per atom and volumes by 1.5% on average. Its competing phases and elements may have used any of our builds. Put on one zero, their energies agreed within 0.13 meV per atom in nine of ten, but about one magnetic run in fifty ended in another state."}, "notes": ["A learned potential took the relaxation's first steps, and DFT finished it. No distortion of lower symmetry was looked for, except any that an order of spins or orbitals brings, so the crystal may be unstable against one.", "The values with spin–orbit coupling rest on a further run, with no atom moved. All the others leave it out.", "The hull is built from a list of measured and predicted phases of these elements, in the same method. Most of those were relaxed by a learned potential and then loosely by DFT, which in a few left the potential's cell as it was.", "In our tests the cohesive energies of 22 transition metals missed by 0.4 eV per atom on average, and a compound carries its elements' errors in proportion.", "The states at the Fermi level are averaged over about 0.1 eV.", "The formation energy is relative to bcc Nb and grey Sn.", "Our list of phases has no other structure of this formula, so none was compared.", "r²SCAN puts grey tin, the reference for Sn, about 0.1 eV per atom too far below white tin, the metal (against the real difference in Mehl et al., arXiv:2010.07168). So a metal's formation energy can be about 0.1 eV too high for each Sn atom, as our fit to measured intermetallics also finds, with a wide scatter. That changes its energy above the hull only where elemental Sn is a competing phase."], "structure": {"cell": {"a": 5.446}, "sites": [["Nb", "4a", 0.1106, 0.1106, 0.1106], ["Sn", "4a", 0.4036, 0.4036, 0.4036]], "relaxed_in": "r²SCAN", "before_relaxation": {"source": "a calculated one from the Alexandria database", "space_group": "P2_13", "cell": {"a": 5.468}, "sites": [["Nb", "4a", 0.1101, 0.1101, 0.1101], ["Sn", "4a", 0.4035, 0.4035, 0.4035]]}}, "values": {"formation_energy_eV_per_atom": -0.111, "energy_above_hull_meV_per_atom": 57, "cohesive_energy_eV_per_atom": 4.96, "band_gap_eV": 0.0, "states_at_fermi_level_per_eV_per_atom": 0.41, "unenhanced_sommerfeld_coefficient_mJ_per_K2_per_mol_of_atoms": 0.96, "density_g_per_cm3": 8.7, "volume_Å3_per_atom": 20.19, "magnetic_order": "none", "formation_energy_with_spin_orbit_eV_per_atom": -0.113, "band_gap_with_spin_orbit_eV": 0.0, "states_at_fermi_level_with_spin_orbit_per_eV_per_atom": 0.41, "dimensions_of_bonding": 3, "is_polar": false, "nearest_neighbours_Å": {"Nb–Sn": 2.76}, "neighbours": {"Nb": "7 Sn (1 at 2.76, 3 at 2.88 and 3 at 3.02 Å) and 6 Nb at 3.34 Å", "Sn": "7 Nb (1 at 2.76, 3 at 2.88 and 3 at 3.02 Å) and 6 Sn at 3.36 Å"}, "lowest_mixture_of_other_formulas": [{"formula": "Nb6Sn5", "space_group": "Immm", "share_of_atoms": 0.786, "formation_energy_eV_per_atom": -0.183, "structure_is_from": "the Materials Project"}, {"formula": "NbSn2", "space_group": "Fddd", "share_of_atoms": 0.214, "formation_energy_eV_per_atom": -0.114, "structure_is_from": "the Materials Project"}], "energy_above_that_mixture_meV_per_atom": 57}, "notes_on_the_results": {"notes": ["The relaxed crystal is itself among the listed phases, one from Alexandria.", "No lower state came from starting with parallel spins."]}, "run_times": {"relaxation_and_ground_state": ["The learned potential PET-MAD, first guess at the structure, which DFT may not use (8 atoms): 11 s on 4 vCPUs (Intel Xeon).", "r²SCAN single point, 5 runs (8 atoms): from 5 s (54 k-points, spin-polarised) to 20 s (250 k-points, spin-polarised, light settings) on 4 vCPUs, summing to 51 s.", "r²SCAN relaxation (8 atoms, 250 k-points, 4 steps): 15 s on 4 vCPUs (Intel Xeon 6975P-C).", "r²SCAN single point with band energies (8 atoms, 250 k-points, bands at 98 k-points): 16 s on 4 vCPUs (Intel Xeon 6975P-C).", "r²SCAN single point with density of states (8 atoms, 108 k-points, 864-point k-mesh for the density of states): 14 s on 4 vCPUs (Intel Xeon Platinum 8175M).", "r²SCAN+SOC single point with density of states (8 atoms, 108 k-points, 864-point k-mesh for the density of states): 64 s on 4 vCPUs (Intel Xeon Platinum 8259CL).", "Together these used 11 vCPU-minutes."]}}